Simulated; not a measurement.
{"material": "amorphous SiO₂/largely crystalline HfO₂ with an oxide layer of 75% Ho and 25% Ti", "family": "dipole layers between amorphous silica and largely crystalline hafnia", "design": {"dopant": "Ti", "codopant": "Ho", "share": 75}, "added_cations_1e14_per_cm2": {"Ho": 5.44, "Ti": 1.81}, "method": "Learned potentials made this structure. NEP89 quenched the two films, and PET-MAD relaxed them, and then, with every mass set to 25 u, melted the middle of the stack at 5000 K, held it at 3200 K for 4.5 ps, cooled it to 1400 K in 9 ps and then to 100 K, and relaxed it. r²SCAN in our DFT code at 500 eV (PAW, Γ point, dipole correction) then relaxed it for up to 12 steps, towards 0.12 eV/Å. Atoms tagged 0 stayed where the potentials put them, and those tagged 2 moved as one body. The undoped stacks' and crystalline oxides' values were calculated beforehand in our DFT code, with the same PAW files. A threshold shift is the vacuum step of a blank, which is the same stack with a layer of HfO₂, less this stack's. The learned potential is poor for open 4f shells, so it melted Y in place of Ho, and only the DFT relaxation tells the two apart. There Ho is trivalent, with its 4f electrons held in the core, so their levels are left out of the gap.", "check_against_measurements": "This method missed its check: for six elements, differences between mean shifts were 0.32 V off, where 0.25 was allowed and predicting no change gives 0.44. That supports a large change's direction, and not its size. The other quantities are unchecked. No measured shift was compared for Ho. Measured with Ti alone, in other stacks: about +0.25 V for 1 nm of its oxide (Maeng et al., Applied Physics Letters 96, 082905, 2010).", "limits": "There is no silicon channel, gate metal or fixed charge, and the layer was put at the interface by hand. The potentials have no explicit long-range electrostatics. PET-MAD's energies favour large dipoles more than r²SCAN's do, so it probably exaggerates differences between layers. The slab's free faces can set its gap. The melt's height is fixed by an assumed volume for each oxide, which the added thickness mostly repeats.", "note": "This is one small glass. Its step scatters from glass to glass by 0.6 to 1.2 V, depending on the layer, so only the mean of many is a prediction. A state's shares are as our DFT code divides it among the atoms, and another division would give other shares.", "caution": "Some of these results are doubtful; see the notes after them.", "zero_of_the_shifts": "The blank only adds HfO₂ to HfO₂, which should shift nothing, yet its vacuum step lies 0.26 ± 0.05 V from that of the stack with no layer, for an unknown cause. So the zero of these shifts is unsure by about that much, and those from the blank were mostly more negative than the measured ones. This layer's mean shift is negative from the blank and positive from the stack with no layer, so the calculation doesn't show which way it moves a threshold.", "threshold_shift_of_all_cells_V": {"mean": -0.199, "standard_error": 0.074, "cells": 127, "mean_from_the_stack_with_no_layer": 0.061}, "r2SCAN": {"vacuum_step_hafnia_less_silica_eV": -1.924, "slab_gap_eV": 2.816, "highest_filled_state_shares": {"O": 0.95, "Si": 0.02, "Hf": 0.0, "Ti": 0.0, "Ho": 0.02}, "lowest_empty_state_shares": {"O": 0.21, "Si": 0.0, "Hf": 0.08, "Ti": 0.71, "Ho": 0.0}, "threshold_shift_V": 0.695, "largest_force_left_eV_per_angstrom": 0.086, "dopants": {"Ho": {"effective_coordination_number": 5.11, "oxygen_bond_angstrom": 2.241, "share_of_its_oxygens_on_Si": 0.33, "share_of_its_oxygens_on_Hf": 0.58}, "Ti": {"effective_coordination_number": 4.75, "oxygen_bond_angstrom": 1.911, "share_of_its_oxygens_on_Si": 0.0, "share_of_its_oxygens_on_Hf": 0.8}}, "Si_O_Si_bridges": 45, "oxygens_on_one_Si": 6, "O_O_bonds": 0}, "structure_from_the_learned_potentials": {"cell_angstrom": [10.5, 10.5, 29.0], "elements": "O Si O O Si Si O O O O O Si O Si O Si O O Si O O O O Si Si O Si O Si O Si O O O Si Si O O Si O O O Si O Si O Si Si Si O O O Si Si O O O Si O O O O O O O Si O O O O O O O O O Hf Hf O O O O O O O O Hf O O O O O O O Hf O O O O O O Hf Hf O O O O Hf O Hf Hf O O O Hf Hf O O O O Hf O O O Hf O Hf O O O Hf Hf Hf O Hf O Hf O Hf Hf Hf Hf O O Hf Ti O O O O O O O Ho O Ti Ho O Ho Ho O O Ho O O Ho", "tags": "100000110010011000101101101111001010101110010001001100001110001000001010212211122222122112221212211112211111122111121221112122222222221111221111111111111111111111111", "positions_angstrom": [[8.328, 9.533, 9.503], [5.124, 1.172, 6.104], [5.323, 3.706, 8.442], [8.865, 1.651, 5.807], [7.66, 2.62, 6.326], [10.136, 1.412, 6.777], [7.296, 2.915, 12.247], [3.902, 0.396, 10.263], [8.237, 4.099, 6.073], [4.528, 6.225, 8.448], [0.102, 8.635, 12.08], [8.641, 9.618, 7.934], [7.549, 8.554, 5.082], [3.967, 2.31, 13.174], [3.366, 2.976, 11.853], [0.167, 6.698, 8.468], [8.772, 8.165, 7.232], [3.753, 8.69, 8.909], [2.916, 10.004, 9.315], [9.89, 0.076, 7.655], [9.943, 4.392, 10.019], [4.998, 1.127, 12.589], [0.75, 8.021, 7.672], [9.682, 7.528, 11.404], [1.389, 9.65, 11.858], [2.434, 0.303, 7.968], [7.217, 8.811, 10.445], [8.105, 7.928, 11.457], [2.344, 3.647, 10.806], [3.272, 4.43, 9.794], [5.025, 7.752, 8.493], [9.002, 6.321, 5.264], [6.074, 1.751, 10.151], [10.246, 2.674, 7.806], [8.696, 2.286, 11.844], [6.013, 2.256, 8.639], [1.029, 0.675, 12.138], [3.163, 4.462, 7.045], [10.292, 2.874, 9.453], [10.477, 0.493, 18.071], [6.284, 9.884, 11.224], [3.552, 1.296, 5.724], [1.809, 5.321, 6.742], [2.568, 9.185, 12.874], [9.44, 5.14, 6.292], [1.423, 5.681, 8.295], [2.34, 0.419, 6.358], [10.349, 4.722, 11.574], [8.935, 7.883, 5.623], [7.305, 10.165, 7.209], [1.707, 9.52, 10.244], [9.872, 3.41, 12.431], [4.047, 4.688, 8.437], [1.264, 8.144, 6.123], [5.156, 1.198, 7.742], [0.493, 4.634, 6.022], [6.228, 7.886, 9.565], [5.286, 0.642, 11.031], [9.213, 1.984, 10.301], [9.471, 5.82, 7.769], [0.996, 1.225, 5.952], [10.416, 8.448, 5.219], [1.468, 4.708, 11.678], [2.024, 6.709, 5.876], [6.22, 2.295, 5.614], [6.49, 9.203, 6.161], [7.465, 2.416, 7.93], [5.609, 8.139, 7.017], [10.208, 7.197, 9.905], [2.268, 9.375, 5.835], [1.34, 2.659, 9.976], [5.518, 10.246, 5.426], [4.344, 5.023, 23.868], [5.346, 4.956, 20.325], [6.828, 10.271, 22.1], [8.303, 3.272, 23.487], [9.583, 6.914, 19.814], [8.224, 3.346, 18.375], [7.479, 5.206, 15.751], [1.578, 3.268, 22.101], [4.346, 8.52, 23.864], [6.825, 3.273, 22.104], [9.551, 3.28, 21.9], [4.346, 1.522, 23.865], [0.651, 6.509, 18.592], [5.713, 5.023, 22.395], [4.304, 10.274, 21.907], [5.052, 2.936, 18.082], [8.872, 1.071, 12.897], [1.578, 6.768, 22.104], [1.904, 1.516, 23.915], [9.598, 1.524, 23.853], [8.27, 8.638, 20.049], [0.465, 5.019, 22.386], [2.494, 10.144, 18.114], [7.158, 8.523, 23.916], [1.903, 5.016, 23.916], [0.326, 1.475, 20.298], [5.453, 8.525, 20.254], [2.986, 1.552, 19.705], [1.391, 8.388, 18.123], [0.468, 8.518, 22.384], [4.3, 6.774, 21.909], [7.882, 10.415, 18.153], [8.256, 1.582, 20.048], [10.223, 4.961, 16.503], [6.824, 1.706, 18.533], [10.217, 8.473, 16.926], [6.816, 8.398, 18.668], [0.468, 1.518, 22.383], [7.159, 1.521, 23.914], [5.393, 10.052, 18.077], [6.972, 8.218, 16.63], [9.356, 10.395, 19.748], [4.154, 3.312, 19.814], [1.904, 8.52, 23.915], [2.54, 2.04, 16.941], [6.827, 6.771, 22.105], [1.581, 10.269, 22.098], [1.578, 5.031, 17.502], [5.267, 6.927, 18.212], [5.534, 1.551, 20.17], [9.597, 5.024, 23.86], [9.713, 3.136, 19.791], [9.598, 8.52, 23.856], [8.304, 6.77, 23.488], [4.298, 3.277, 21.91], [9.551, 6.773, 21.899], [7.156, 5.021, 23.918], [3.049, 3.268, 23.494], [8.305, 10.27, 23.485], [5.716, 1.521, 22.393], [9.554, 10.272, 21.899], [3.051, 10.268, 23.491], [0.283, 8.664, 20.008], [8.489, 3.686, 16.409], [2.996, 4.964, 19.192], [4.147, 6.612, 19.803], [3.05, 6.768, 23.494], [5.716, 8.522, 22.393], [3.992, 10.109, 19.606], [8.158, 6.68, 18.451], [10.185, 5.009, 20.344], [4.303, 2.682, 16.185], [5.811, 9.727, 16.059], [6.754, 2.36, 16.399], [2.501, 7.05, 17.01], [4.712, 0.706, 15.63], [3.332, 4.59, 16.329], [0.8, 3.291, 18.448], [4.942, 3.118, 14.211], [2.971, 8.273, 19.669], [4.502, 6.558, 16.266], [4.538, 8.578, 15.389], [1.62, 1.446, 18.366], [9.357, 10.447, 16.198], [7.271, 10.263, 15.101], [6.972, 1.721, 14.092], [8.772, 6.836, 16.383], [0.708, 0.033, 15.112], [9.201, 2.163, 15.348], [0.408, 1.742, 13.795], [2.766, 1.798, 14.129], [9.758, 6.086, 12.186], [2.811, 10.084, 14.756]]}, "structure_after_r2SCAN": {"cell_angstrom": [10.5, 10.5, 29.0], "elements": "O Si O O Si Si O O O O O Si O Si O Si O O Si O O O O Si Si O Si O Si O Si O O O Si Si O O Si O O O Si O Si O Si Si Si O O O Si Si O O O Si O O O O O O O Si O O O O O O O O O Hf Hf O O O O O O O O Hf O O O O O O O Hf O O O O O O Hf Hf O O O O Hf O Hf Hf O O O Hf Hf O O O O Hf O O O Hf O Hf O O O Hf Hf Hf O Hf O Hf O Hf Hf Hf Hf O O Hf Ti O O O O O O O Ho O Ti Ho O Ho Ho O O Ho O O Ho", "tags": "100000110010011000101101101111001010101110010001001100001110001000001010212211122222122112221212211112211111122111121221112122222222221111221111111111111111111111111", "positions_angstrom": [[8.344, 9.502, 9.507], [5.124, 1.172, 6.104], [5.323, 3.706, 8.442], [8.865, 1.651, 5.807], [7.66, 2.62, 6.326], [10.136, 1.412, 6.777], [7.271, 2.74, 12.27], [3.866, 0.369, 10.253], [8.237, 4.099, 6.073], [4.528, 6.225, 8.448], [0.088, 8.562, 12.093], [8.641, 9.618, 7.934], [7.549, 8.554, 5.082], [3.924, 2.166, 13.125], [3.326, 2.896, 11.842], [0.167, 6.698, 8.468], [8.772, 8.165, 7.232], [3.753, 8.69, 8.909], [2.887, 9.982, 9.299], [9.89, 0.076, 7.655], [9.909, 4.342, 10.037], [4.96, 1.004, 12.543], [0.75, 8.021, 7.672], [9.673, 7.454, 11.408], [1.355, 9.598, 11.806], [2.434, 0.303, 7.968], [7.232, 8.769, 10.43], [8.098, 7.869, 11.454], [2.33, 3.605, 10.792], [3.266, 4.403, 9.795], [5.025, 7.752, 8.493], [9.002, 6.321, 5.264], [6.056, 1.713, 10.137], [10.246, 2.674, 7.806], [8.687, 2.172, 11.842], [6.013, 2.256, 8.639], [0.987, 0.617, 12.098], [3.163, 4.462, 7.045], [10.273, 2.837, 9.452], [10.357, -0.013, 17.895], [6.288, 9.84, 11.197], [3.552, 1.296, 5.724], [1.809, 5.321, 6.742], [2.568, 9.139, 12.769], [9.44, 5.14, 6.292], [1.423, 5.681, 8.295], [2.34, 0.419, 6.358], [10.321, 4.63, 11.595], [8.935, 7.883, 5.623], [7.305, 10.165, 7.209], [1.658, 9.478, 10.194], [9.845, 3.31, 12.447], [4.047, 4.688, 8.437], [1.264, 8.144, 6.123], [5.156, 1.198, 7.742], [0.493, 4.634, 6.022], [6.238, 7.857, 9.553], [5.272, 0.58, 10.983], [9.201, 1.927, 10.288], [9.471, 5.82, 7.769], [0.996, 1.225, 5.952], [10.416, 8.448, 5.219], [1.441, 4.644, 11.683], [2.024, 6.709, 5.876], [6.22, 2.295, 5.614], [6.49, 9.203, 6.161], [7.465, 2.416, 7.93], [5.609, 8.139, 7.017], [10.207, 7.158, 9.915], [2.268, 9.375, 5.835], [1.325, 2.628, 9.959], [5.518, 10.246, 5.426], [4.139, 4.561, 23.68], [5.152, 4.516, 20.143], [6.623, 9.81, 21.913], [8.098, 2.81, 23.299], [9.418, 6.464, 19.617], [8.052, 2.953, 18.267], [7.388, 4.784, 15.558], [1.374, 2.807, 21.914], [4.141, 8.059, 23.677], [6.62, 2.811, 21.917], [9.346, 2.819, 21.712], [4.142, 1.06, 23.677], [0.503, 6.105, 18.424], [5.508, 4.561, 22.207], [4.099, 9.812, 21.72], [4.918, 2.52, 17.95], [8.878, 0.917, 12.843], [1.374, 6.307, 21.916], [1.699, 1.055, 23.727], [9.393, 1.062, 23.666], [8.087, 8.181, 19.843], [0.26, 4.557, 22.199], [2.382, 9.716, 17.911], [6.953, 8.061, 23.728], [1.698, 4.555, 23.729], [0.143, 1.012, 20.11], [5.283, 8.068, 20.061], [2.804, 1.119, 19.533], [1.225, 7.991, 17.94], [0.263, 8.056, 22.196], [4.095, 6.312, 21.721], [7.753, 9.982, 17.934], [8.082, 1.118, 19.866], [10.092, 4.584, 16.348], [6.678, 1.266, 18.359], [10.088, 8.055, 16.676], [6.641, 7.949, 18.461], [0.264, 1.056, 22.196], [6.954, 1.059, 23.727], [5.264, 9.621, 17.897], [6.799, 7.785, 16.414], [9.18, 9.937, 19.549], [3.964, 2.878, 19.639], [1.699, 8.058, 23.727], [2.435, 1.637, 16.799], [6.622, 6.31, 21.917], [1.376, 9.808, 21.911], [1.426, 4.627, 17.347], [5.1, 6.478, 18.02], [5.342, 1.06, 19.988], [9.392, 4.562, 23.673], [9.554, 2.687, 19.613], [9.394, 8.059, 23.668], [8.099, 6.308, 23.3], [4.094, 2.815, 21.722], [9.346, 6.311, 21.712], [6.952, 4.56, 23.73], [2.844, 2.806, 23.306], [8.1, 9.808, 23.297], [5.511, 1.059, 22.206], [9.349, 9.811, 21.712], [2.846, 9.806, 23.303], [0.099, 8.223, 19.824], [8.368, 3.314, 16.318], [2.798, 4.518, 19.045], [3.959, 6.18, 19.61], [2.846, 6.306, 23.306], [5.512, 8.06, 22.205], [3.853, 9.686, 19.421], [8.023, 6.249, 18.223], [10.03, 4.56, 20.147], [4.186, 2.355, 16.049], [5.715, 9.355, 15.866], [6.651, 1.988, 16.276], [2.364, 6.654, 16.87], [4.664, 0.383, 15.484], [3.179, 4.225, 16.197], [0.622, 2.841, 18.249], [4.918, 2.921, 14.175], [2.805, 7.849, 19.486], [4.318, 6.222, 16.073], [4.36, 8.263, 15.248], [1.473, 1.005, 18.179], [9.275, 10.049, 16.0], [7.184, 9.912, 14.922], [6.918, 1.433, 14.018], [8.606, 6.438, 16.17], [0.653, -0.199, 15.003], [9.106, 1.78, 15.301], [0.354, 1.566, 13.809], [2.746, 1.623, 14.102], [9.743, 6.011, 12.192], [2.754, 9.872, 14.704]]}, "notes_on_the_results": {"known_limit": "Where our DFT code holds a lanthanide's 4f shell in the core, it uses pslibrary's PAW files with an added f projector. That projector was set by agreement with VASP, so a repeat in VASP isn't wholly independent. "}, "run_times": ["melt and quench of 2 cells with the learned potential PET-MAD, 64 runs (165 atoms): 2,099 to 6,058 s each on 4 vCPUs (AMD EPYC, Intel Xeon).", "r²SCAN relaxation in our DFT code, 128 runs (165 atoms): 140 to 911 s each on 16 vCPUs (AMD EPYC, Intel Xeon).", "HSE06 single point in our DFT code, 4 runs (165 atoms): 481 to 736 s each on 16 vCPUs (AMD EPYC)."]}